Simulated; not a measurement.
{"formula": "La3Bi5O12", "space_group": "I-43m", "property": "lattice thermal conductivity", "of": {"temperature_K": 600}, "method": {"name": "the phonons' Boltzmann equation with three-phonon, four-phonon and isotope scattering, and wave-like tunnelling between branches, on forces from r²SCAN", "program": "The DFT code, phono3py 4.13 and FourPhonon 1.3, with our own scripts for the force constants", "known_error": "In our test of r²SCAN near 300 K on 7 crystals with such strongly damped phonons, it was typically a factor of 1.4 from the measured value, and mostly too low."}, "notes": ["The crystal is taken as perfectly ordered, and any mixing of its elements on one kind of site, as in a solid solution, would usually lower the conductivity, and greatly if their masses differ widely.", "The conductivity is a mean over directions, for the perfect lattice as it is at 0 K, whether or not that survives to this temperature.", "The force constants were fitted to the forces in 36 randomly displaced supercells, with Born charges found by perturbation theory with r²SCAN.", "The strongest bonds set the cubic forces' share, which says little of a loosely held atom.", "The carriers' medians are weighted by the heat that each mode carries, and that of the free path needn't be the product of the other two. These medians follow whichever modes still carry the heat, so more scattering can raise them.", "Branches are counted from the lowest at each wavevector.", "The phonons' mesh has 125 wavevectors, and a listed mode's share of the heat is that of all its equivalent wavevectors together. The modes nearest Γ also stand for the longer waves that the mesh misses, so their shares, and those of the lowest frequencies, depend on the mesh.", "Tunnelling between branches is in the conductivity, and is left out of the shares of the heat and of the medians.", "The grains' walls are taken to scatter every phonon.", "An element's sites are numbered in the order in which the structure lists them.", "Wavevectors q are in the reciprocal axes of the conventional cell.", "The vibrations are calculated without spin–orbit coupling, which can shift them with such heavy atoms.", "The remaining notes are on the crystal's structure and ground state.", "With spin–orbit coupling a gap in r²SCAN is usually too narrow, so it needn't be nearer the real one than the gap without."], "caution": "Some of these results are doubtful; see the notes after them.", "values": {"conductivity_W_per_m_K": 1.2, "isotopically_pure_conductivity_W_per_m_K": 1.2, "conductivity_in_100_nm_grains_W_per_m_K": 1.0, "frequency_below_which_heat_is_carried_in_100_nm_grains_cm-1": {"50%": 29, "90%": 127}, "percent_of_heat_by_the_lowest_three_branches_in_100_nm_grains": 79, "lattice_thermal_diffusivity_mm2_per_s": 0.58, "isochoric_heat_capacity_MJ_per_m3_K": 2.16, "heat_carriers": {"median_free_path_nm": 29, "median_speed_km_per_s": 2.1, "median_lifetime_ps": 10, "percent_of_heat_capacity_that_carries_half_the_heat": 0.25}, "frequency_below_which_heat_is_carried_cm-1": {"50%": 26, "90%": 77}, "percent_of_heat_by_frequency_cm-1": {"0 to 20": 39, "20 to 40": 40, "40 to 60": 9, "60 to 80": 3, "80 to 100": 2, "100 to 120": 1, "120 to 140": 1, "140 to 160": 1, "160 to 180": 1, "180 to 200": 1, "over 200": 4}, "percent_of_heat_by_branch": {"1": 20, "2": 43, "3": 23, "4": 1, "5": 1, "6": 0, "7 to 120": 13}, "modes_that_carry_the_most_heat": [{"branch": 2, "at": "q = (1/5, 1/5, 0)", "equivalent_wavevectors": 12, "frequency_cm-1": 19, "speed_km_per_s": 2.2, "lifetime_ps": 48, "percent_of_heat": 29.9}, {"branch": 3, "at": "q = (1/5, 1/5, 0)", "equivalent_wavevectors": 12, "frequency_cm-1": 29, "speed_km_per_s": 3.3, "lifetime_ps": 12, "percent_of_heat": 17.0}, {"branch": 1, "at": "q = (1/5, 1/5, 0)", "equivalent_wavevectors": 12, "frequency_cm-1": 17, "speed_km_per_s": 1.9, "lifetime_ps": 18, "percent_of_heat": 8.7}, {"branch": 2, "at": "q = (2/5, 1/5, 1/5)", "equivalent_wavevectors": 24, "frequency_cm-1": 30, "speed_km_per_s": 1.8, "lifetime_ps": 9.7, "percent_of_heat": 6.0}, {"branch": 1, "at": "q = (2/5, 1/5, 1/5)", "equivalent_wavevectors": 24, "frequency_cm-1": 30, "speed_km_per_s": 1.9, "lifetime_ps": 8.1, "percent_of_heat": 5.7}, {"branch": 3, "at": "q = (2/5, 0, 0)", "equivalent_wavevectors": 6, "frequency_cm-1": 42, "speed_km_per_s": 2.9, "lifetime_ps": 7.0, "percent_of_heat": 3.3}, {"branch": 2, "at": "q = (3/5, 1/5, 0)", "equivalent_wavevectors": 24, "frequency_cm-1": 37, "speed_km_per_s": 1.7, "lifetime_ps": 5.3, "percent_of_heat": 2.6}, {"branch": 3, "at": "q = (2/5, 1/5, 1/5)", "equivalent_wavevectors": 24, "frequency_cm-1": 46, "speed_km_per_s": 1.6, "lifetime_ps": 3.9, "percent_of_heat": 1.9}], "heat_capacity_weighted_anharmonic_linewidth_percent_of_frequency": 7.9, "cubic_forces_at_classical_thermal_displacements_percent_of_harmonic": 23, "four_phonon_percent_of_heat_carrying_phonons_scattering": 9, "tunnelling_percent_of_conductivity": 41}, "structure": {"cell": {"a": 11.355}, "sites": [["La", "12d", 0.25, 0.5, 0], ["Bi", "8c", 0.2446, 0.2446, 0.2446], ["Bi", "12e", 0.2786, 0, 0], ["O", "24g", 0.1032, 0.1032, 0.3884], ["O", "24g", 0.1359, 0.1359, 0.6621]], "relaxed_in": "r²SCAN", "starting_structure": "a guess, made by putting other elements into another crystal's structure, and relaxing or resizing it with learned potentials"}, "ground_state": {"method": "r²SCAN", "program": "dft", "energy_above_hull_meV_per_atom": 0, "magnetic_order": "none"}, "notes_on_the_results": {"notes": ["The conductivity would be 6% higher without four-phonon scattering, and unchanged in the relaxation-time approximation.", "Our own correction for the longest sound waves, which phono3py's mesh samples poorly, gives 15% of the conductivity.", "Tunnelling isn't calculated again for the mean values without four-phonon scattering, with one isotope of each element and in grains, but is held at 0.51 W/(m K).", "By the fitted force constants, the lowest optical mode at Γ is 53 cm⁻¹, with 75% of its kinetic energy on Bi (60% on Bi2 and 15% on Bi1) and 21% on La; and the lowest mode of the waves that double the cell, at N, is 34 cm⁻¹, moving the atoms mostly across the wavevector, with 65% of its kinetic energy on Bi (43% on Bi2 and 22% on Bi1), 24% on La and 11% on O. Under 40 cm⁻¹ the fit can be off by tens of cm⁻¹, and can hide a weak instability.", "At 600 K its phonons are strongly damped. Heat then also shifts their frequencies, which is left out, and can change the value by a third or more.", "A separate calculation of its harmonic spectrum, by frozen waves, found no imaginary mode at its own wavevectors.", "The remaining notes are on the crystal's structure and ground state.", "The ground state's band edges weren't searched for again with spin–orbit coupling, so its gap with that may be too wide.", "Without spin–orbit coupling, a wide gap in r²SCAN of an oxide of Bi is typically within about 10% of the measured edge of absorption."]}, "run_times": {"this_property": ["Drawing of randomly displaced supercells: 3 s on 4 vCPUs (Intel Xeon).", "r²SCAN single point, 40 runs: from 18 s (120 atoms, 2 k-points) to 2.5 min (200 atoms, 4 k-points) on 16 vCPUs (AMD EPYC), summing to 37 min.", "r²SCAN DFPT permittivity and Born charges with their ground state (40 atoms, 3×3×3 k-mesh, further k-points of its own for the field's response): 42 s on 16 vCPUs (AMD EPYC).", "phono3py and FourPhonon, phonon Boltzmann transport with three-phonon scattering and randomly sampled four-phonon processes, after a fit of force constants to given forces (40 atoms, 125 three-phonon q-points): 2.4 min on 16 vCPUs (Intel Xeon).", "Together these used 11 vCPU-hours."]}}